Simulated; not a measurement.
{"formula": "SnP2Se6", "space_group": "R3", "property": "dielectric response", "method": {"name": "r²SCAN perturbation theory for the field, and r²SCAN+rVV10 finite displacements for the vibrations, at 0 K", "program": "dft", "known_error": "In our tests against measurements, in r²SCAN, electronic permittivities of main-group and closed-shell compounds were typically 4% too high (65 crystals), and static ones under 20 were 4% off (85, mostly measured at room temperature)."}, "notes": ["In our tests on crystals that have gaps under 1.5 eV and no Pb or Bi, the electronic permittivity was up to 40% off.", "The indices and the reflectance, at normal incidence, hold well below the gap and above the vibrations, and the polarisability is by Clausius and Mossotti's relation. A single permittivity is a mean over directions, and the single index and the reflectance follow from the mean electronic permittivity. The principal indices are listed lowest first, and the birefringence is their spread.", "Tensors have x along a and y in the plane of a and b, and a Born tensor is that of the atom at its site's listed position, with a row for each direction of the field. An element's sites are numbered in the structure's order.", "The listed frequencies are harmonic, at Γ and transverse, with each degenerate set given once. Stability away from Γ wasn't calculated.", "The static permittivity is for a cell that keeps its shape, so it leaves out any part from a piezoelectric strain.", "The values leave out spin–orbit coupling."], "caution": "Some of these results are doubtful; see the notes after them.", "values": {"static_permittivity": 12.0, "electronic_permittivity": 8.24, "ionic_permittivity": 3.81, "refractive_index": 2.87, "principal_refractive_indices": [2.483, 3.046, 3.046], "birefringence": 0.563, "reflectance_below_the_gap": 0.234, "electronic_polarisability_Å3_per_formula_unit": 39.6, "static_permittivity_tensor": [[14.6, 0, 0], [0, 14.6, 0], [0, 0, 6.92]], "electronic_permittivity_tensor": [[9.28, 0, 0], [0, 9.28, 0], [0, 0, 6.16]], "born_charges_e": [{"site": "Sn", "mean": 4.11, "tensor": [[4.78, 0.04, 0], [-0.04, 4.78, 0], [0, 0, 2.78]]}, {"site": "P1", "mean": 1.98, "tensor": [[2.75, 1.08, 0], [-1.08, 2.75, 0], [0, 0, 0.46]]}, {"site": "P2", "mean": 1.9, "tensor": [[2.61, -1.07, 0], [1.07, 2.61, 0], [0, 0, 0.49]]}, {"site": "Se1", "mean": -1.31, "tensor": [[-1.77, -0.59, -0.2], [-0.5, -1.59, 0.13], [-0.06, 0.1, -0.56]]}, {"site": "Se2", "mean": -1.35, "tensor": [[-1.13, -0.13, 0.22], [-0.18, -2.25, -0.21], [0.13, -0.16, -0.68]]}], "infrared_active_frequencies_cm-1": [60, 65, 81, 83, 121, 126, 126, 154, 165, 176, 212, 218, 314, 432, 444, 465], "permittivity_that_each_adds": [0.13, 0.1, 0.0, 1.33, 0.62, 0.06, 0.04, 0.0, 0.01, 0.94, 0.08, 0.0, 0.03, 0.41, 0.06, 0.0], "other_optical_frequencies_cm-1": [], "highest_polar_longitudinal_frequency_cm-1": 465}, "structure": {"cell": {"a": 6.359, "c": 20.079}, "sites": [["Sn", "3a", 0, 0, 0], ["P", "3a", 0, 0, 0.2758], ["P", "3a", 0, 0, 0.3876], ["Se", "9b", 0.0018, 0.6614, 0.5796], ["Se", "9b", 0.0036, 0.3362, 0.0852]], "relaxed_in": "r²SCAN+rVV10", "starting_structure": "a calculated one, made by putting other elements into a structure from the Materials Project or the Crystallography Open Database and relaxing it with the learned potential PET-OMat"}, "ground_state": {"method": "r²SCAN+rVV10", "program": "dft", "energy_above_hull_meV_per_atom": 0, "magnetic_order": "none"}, "notes_on_the_results": {"notes": ["The least direct gap is only 1.13 eV in r²SCAN+rVV10, whose gaps are usually too narrow, so the electronic permittivity and the figures that grow with it may be too large. In our tests r²SCAN's ε∞ was 7% above measurement in GaAs, but 29% in Cu₂O, whose band edge has d states.", "Of the 3.81 that the ions add to the mean permittivity, 1.33 comes from the vibration at 83 cm⁻¹ (kinetic energy 85% Se and 14% Sn), 0.94 from that at 176 cm⁻¹ (74% Se and 24% Sn) and 0.62 from that at 121 cm⁻¹ (53% Se and 39% Sn). The lowest vibration that adds 0.1 or more is at 60 cm⁻¹ (97% Se), and adds 0.13. The polar vibrations' mean frequency, weighted by what each adds and taken over inverse squares, is 106 cm⁻¹.", "The lowest optical vibration's kinetic energy is 97% Se, and the highest one's 95% P.", "The remaining notes are on the crystal's structure and ground state.", "At its size, the gap in r²SCAN+rVV10 is typically 20 to 40% too narrow, by our tests, and can be under half the real one."]}, "run_times": {"this_property": ["r²SCAN+rVV10 finite-difference Γ-point phonons with their ground state (9 atoms, 100 k-points): 71 s on 16 vCPUs (AMD EPYC).", "r²SCAN DFPT permittivity and Born charges with their ground state (9 atoms, 100 k-points, further k-points of its own for the field's response): 49 s on 16 vCPUs (AMD EPYC).", "Together these used 32 vCPU-minutes."]}}